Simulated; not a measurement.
{"formula": "ZnAl2GeN4", "space_group": "I-42m", "property": "surface energy and band edges", "of": {"face": "(1 0 1)", "termination": "half a plane of Zn, with N at 0.54 Å beneath it as cut"}, "method": {"name": "r²SCAN on a slab, with HSE06 for the band edges that are marked so", "program": "dft", "known_error": "In our tests on ten faces, ionisation energies were on average 0.4 eV off in HSE06 and 0.8 in r²SCAN, and up to 1.1 and 1.7 too low (MgO), and seven faces' affinities 0.3 and 0.4 eV off on average, and up to 0.9 and 1.2; the surface energy is untested."}, "notes": ["The band edges are the crystal's own, and leave out the face's states in the gap.", "The cut leaves half of one plane on each side, and a face that ends in a whole plane can have very different values.", "The cut breaks 9.1 Al–N (1.89 Å) and 9.1 Zn–N (2.03 Å) bonds per nm², for the two new faces together.", "The slab is bare and stoichiometric. A learned potential (PET-OMat) chose its cut and starting positions, from which r²SCAN relaxed it, with its middle held. A reconstruction may have been missed.", "The remaining notes are on the crystal's structure and ground state.", "The gap in r²SCAN is typically 20 to 30% too narrow, by our tests."], "structure": {"cell": {"a": 4.462, "c": 8.725}, "sites": [["Zn", "2a", 0, 0, 0], ["Al", "4d", 0, 0.5, 0.25], ["Ge", "2b", 0, 0, 0.5], ["N", "8i", 0.2334, 0.2334, 0.3693]], "relaxed_in": "r²SCAN", "starting_structure": "a calculated one from the Alexandria database", "slab": {"atoms": 80, "thickness_A": 19.9, "surface_cell": {"a": 4.46, "b": 9.8, "gamma": 90.0}}}, "values": {"surface_energy_J_per_m2": 2.93, "ionisation_energy_eV": 6.19, "electron_affinity_eV": 2.82, "ionisation_energy_hse06_eV": 6.65, "electron_affinity_hse06_eV": 2.42, "gap_at_face_eV": 1.06, "filled_surface_states_above_valence_top_eV": 1.26, "empty_surface_states_below_conduction_bottom_eV": 1.06, "tensile_surface_stress_averaged_over_directions_N_per_m": -0.7, "outer_atoms_move_out_from_slab_middle_A": {"Zn": -0.32}}, "ground_state": {"method": "r²SCAN", "program": "dft", "energy_above_hull_meV_per_atom": 9, "magnetic_order": "none"}, "notes_on_the_results": {"notes": ["Another cut of this face gives 2.87 J/m², as the mean of its two sides."]}, "run_times": {"this_property": ["The learned potential PET-OMat, first guess at the structure, which DFT may not use (8 atoms): 9 s on 4 vCPUs (AMD EPYC).", "The learned potential PET-OMat, screening and relaxations of candidate slabs, 4 runs (at most 128 atoms): from 84 s (1 face) to 8.4 min (13 faces) on 16 vCPUs (AMD EPYC), summing to 13 min.", "r²SCAN single point, 18 runs: from 15 s (48 atoms, 16 k-points, cell with vacuum) to 4.4 min (80 atoms, 77 k-points, cell with vacuum) on 16 vCPUs (AMD EPYC), summing to 22 min.", "r²SCAN single point, 14 runs: from 3 s (8 atoms, 128 k-points) to 1.9 min (8 atoms, 2,431 k-points) on 4 vCPUs, summing to 8.9 min.", "r²SCAN relaxation in a fixed cell (32 atoms, 9 k-points, cell with vacuum, 5 steps): 27 s on 4 vCPUs (Intel Xeon 6975P-C).", "r²SCAN relaxation in a fixed cell, 5 runs (cell with vacuum): from 17 s (48 atoms, 6 k-points, 5 steps) to 49 s (80 atoms, 15 k-points, 4 steps) on 16 vCPUs (AMD EPYC), summing to 2.5 min.", "r²SCAN single point with band energies, 3 runs (cell with vacuum): from 34 s (48 atoms, 16 k-points, bands at 24 k-points) to 1.8 min (80 atoms, 12 k-points, bands at 29 k-points) on 16 vCPUs (AMD EPYC), summing to 4.1 min.", "r²SCAN single point with band energies (8 atoms, 75 k-points, bands at 1 k-point): 6 s on 4 vCPUs (AMD EPYC).", "HSE06 single point (8 atoms, 75 k-points): 14 s on 16 vCPUs (Intel Xeon).", "HSE06 single point, 3 runs (cell with vacuum): from 2.6 min (32 atoms, 9 k-points) to 15 min (48 atoms, 8 k-points) on 16 vCPUs (AMD EPYC), summing to 28 min.", "Together these used 19 vCPU-hours.", "These runs were for 7 cuts of its faces together."]}}